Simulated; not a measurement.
{"formula": "Ag6RuF12", "space_group": "R-3", "property": "band gap and magnetic moments under pressure", "method": {"name": "r²SCAN, from cells of slightly less and more volume with the shape and atoms relaxed, at 0 K", "program": "dft", "known_error": "In our tests of r²SCAN on nine mostly stiff crystals without moments, the gap's dE/d ln V was on average 1.0 eV from the measured one and its dE/dP 7 meV per GPa, though a soft crystal's error per GPa can be many times that, and those tests say nothing of a magnet's slopes."}, "notes": ["The remaining notes are on the crystal's structure and ground state.", "r²SCAN can choose the wrong magnetic order, or give one to a crystal that really has none."], "caution": "Some of these results are doubtful; see the notes after them.", "values": {"gap_slope_with_pressure_meV_per_GPa": 2.2, "gap_slope_with_log_volume_eV": -0.11, "least_direct_gap_slope_with_log_volume_eV": -0.21, "log_moment_slope_with_log_volume": 0.39, "hydrostatic_bulk_modulus_GPa": 48.9}, "structure": {"cell": {"a": 10.084, "c": 9.777}, "sites": [["Ag", "18f", 0.0348, 0.2475, 0.6466], ["Ru", "3a", 0, 0, 0], ["F", "18f", 0.0159, 0.2261, 0.3943], ["F", "18f", 0.0526, 0.1772, 0.8924]], "relaxed_in": "r²SCAN", "starting_structure": "a calculated one from the Alexandria database"}, "ground_state": {"method": "r²SCAN", "program": "dft", "energy_above_hull_meV_per_atom": 12, "band_gap_eV": 0.22, "magnetic_order": "antiferromagnetic"}, "notes_on_the_results": {"notes": ["With 1% less and more volume (steps of 0.01 in ln V), and the shape and atoms relaxed, in the same magnetic order, the pressure changes by +0.51 and −0.47 GPa, which is a bulk modulus of 48.9 GPa. Each 1% of volume changes a by 0.27% and c by 0.46%.", "The r²SCAN gap changes by +1 meV when squeezed and by −2 meV when stretched, so dE/d ln V is −0.11 eV and dE/dP is 2.2 meV per GPa.", "The least direct gap changes by +2 meV when squeezed and by −2 meV when stretched, so its dE/d ln V is −0.21 eV and its dE/dP is 4.2 meV per GPa.", "The integral of the spin density's size, which is 0.20 μB per atom, changes by −0.44% when squeezed and by +0.33% when stretched, so d ln m/d ln V is 0.39.", "A slope of under 1 eV in the volume is within the method's error, so even its sign is unsure.", "The remaining notes are on the crystal's structure and ground state.", "Without a U, the gap in r²SCAN of a compound with moments on an open d shell can be several times too narrow.", "The ground state leaves out spin–orbit coupling, which is strong on Ru, and can change or remove the moments, and with them the order and any gap."]}, "run_times": {"this_property": ["r²SCAN relaxation in a fixed cell, 7 runs (38 atoms, 81 k-points, spin-polarised): from 32 s (1 step) to 2.0 min (5 steps) on 16 vCPUs (AMD EPYC), summing to 8.3 min.", "r²SCAN single point with band energies, 3 runs (38 atoms, 81 k-points, bands at 44 k-points, spin-polarised): 53 to 62 s each on 16 vCPUs (AMD EPYC), summing to 2.8 min.", "Together these used 3.0 vCPU-hours."]}}